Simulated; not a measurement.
{"formula": "BaAg3In4", "space_group": "P4/mmm", "property": "plasma frequency and Fermi velocity", "method": {"name": "r²SCAN", "program": "The DFT code and BoltzTraP2 26.3.1", "known_error": "In our tests on 28 metals, its plasma frequencies missed the measured ones by 13% in the median and were mostly too high, most of all in the magnets Fe and FeSn, at 1.7 and 2.6 times the measured."}, "notes": ["BoltzTraP2 interpolated the bands from 660 irreducible k-points. The sums over the Fermi surface are at 300 K, without spin–orbit coupling. The plasma frequency is Drude's, unscreened. All electrons are taken to have one mean free path λ, which isn't calculated. Correlations that make electrons heavier are left out."], "values": {"plasma_frequency_eV": 5.6, "rms_fermi_velocity_1e5_m_per_s": 8.39, "resistivity_times_mean_free_path_1e-16_ohm_m2": 13.9, "lowest_plasma_frequency_eV": 3.71, "highest_plasma_frequency_eV": 6.34, "resistivity_times_mean_free_path_along_best_axis_1e-16_ohm_m2": 11.0, "resistivity_times_mean_free_path_along_worst_axis_1e-16_ohm_m2": 29.6}, "structure": {"cell": {"a": 4.721, "c": 9.255}, "sites": [["Ba", "1a", 0, 0, 0], ["Ag", "1b", 0, 0, 0.5], ["Ag", "2h", 0.5, 0.5, 0.1496], ["In", "4i", 0, 0.5, 0.3263]], "relaxed_in": "r²SCAN", "starting_structure": "a calculated one from the Alexandria database"}, "ground_state": {"method": "r²SCAN", "program": "dft", "energy_above_hull_meV_per_atom": 62, "magnetic_order": "none"}, "notes_on_the_results": {"notes": ["The plasma frequency is 6.34 eV in the ab plane and 3.71 along c, with a root mean square of 5.60. On their own k-mesh, these sums have 0.44 states per eV and atom at the Fermi level.", "The resistivity times λ is 11.0 × 10⁻¹⁶ Ω m² in the ab plane and 29.6 along c, with a harmonic mean of 13.9."]}, "run_times": {"this_property": ["r²SCAN single point with band energies, 2 runs (8 atoms, 216 k-points): 17 s (bands at 50 k-points) and 25 s (bands at 108 k-points) on 4 vCPUs (AMD EPYC).", "r²SCAN single point with band energies, 5 runs (8 atoms, 216 k-points): from 18 s (bands at 256 k-points) to 23 s (bands at 320 k-points) on 16 vCPUs (AMD EPYC), summing to 99 s.", "BoltzTraP2, band interpolation and Boltzmann transport, 4 runs (8 atoms, 5 bands): from 7 s (50 irreducible k-points) to 13 s (660 irreducible k-points) on 4 vCPUs (AMD EPYC), summing to 37 s.", "Together these used 32 vCPU-minutes."]}}